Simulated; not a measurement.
{"step": "H in the O vacancy → the vacancy + H on a nearby anion, in a cell of charge +1", "site": "a vacancy of O", "place": "2.8 Å into the amorphous Al₂O₃ from interface 1, the upper (001) face of Si under Al₂O₃", "stack": "Al₂O₃ on Si(001)", "series": ["the reactions of one O vacancy (at O213, a vacancy of O) in a stack of Al₂O₃ on Si(001), by the reagent", "the step H in the O vacancy → the vacancy + H on a nearby anion, in a cell of charge +1, at the O vacancy of amorphous Al₂O₃ in a stack of Al₂O₃ on Si(001), by its depth at interface 1, the upper (001) face of Si under Al₂O₃"], "model": "The clean cell has 255 atoms and is 10.9 × 10.9 Å in the plane. It repeats 17 Å of Si and 15 Å of amorphous Al₂O₃, with no vacuum. The cell is a periodic stack of 17 Å of Si(001), at its own r²SCAN lattice in the plane, and 15 Å of amorphous Al₂O₃, of about 3.2 g/cm³. The channel's two faces have 24 Si–O and 4 Si–H bonds, and 2 Si–Si between their own atoms. The film has just enough oxygen to close every shell. The learned potentials NEP89 and PET-MAD melted the film and cooled it over about 110 ps, with restraints that kept the faces' chosen bonds, the layers and a small dipole, and kept it from crystallising. It was chosen from several such quenches for a clean gap and a weak field in the channel, in r²SCAN. r²SCAN made and undid 12 defects in it, to let it settle, and relaxed its atoms and its period. A real interface has many local structures, and this is only one model. The disorder of so small a cell leaves a built-in field of about 0.7 V/nm in the film, in HSE06, which shifts its levels with depth.", "method": "Plane-wave PAW DFT in our DFT code, with waves that fade out about a cutoff of 510 eV and end at 561, the one k-point (¼, ¼, ¼) and 0.01 eV of Gaussian smearing. A model of springs sketched routes for this step, with its possible partners and the sides from which they meet. A learned potential followed those, and proposed 4 routes. The meta-GGA r²SCAN took a single point at each one's top, and relaxed the ends of each, with all atoms free in a fixed lattice. It ran a climbing-image nudged elastic band of five inner images on 2 of them, and the one with about the lowest top is given, with a preference for the named bonds and for low ends. The screened hybrid HSE06 then relaxed that route's ends and band again. The values in the double range-separated hybrid HISS are single points on HSE06's structures. A charge's periodic images are removed by this study's own solution of Komsa and Pasquarello's model for layered dielectrics. A band edge is the bulk's in the same functional, lined up by the potential in its layer. Every functional's start, top and end were solved with a search for lower electronic states. This is one step at one site of one model, and another mechanism can be lower. The energies have no vibrations, tunnelling or temperature.", "known_errors": "Against 10 measured activation energies of H₂'s reaction with dangling bonds and of the H's loss, with zero-point terms, HSE06 was 0.35 eV off on average (16% of their size). That missed our marks, but beat predicting no change between like cases. The others' mean misses were: HISS 0.36 eV (17%), r²SCAN 0.39 eV (18%). At the Si and Ge of a channel, its barriers counted from H₂ in the gas were on average 0.33 eV too low (21%), and its energies to free an H atom 0.48 eV too high (18%). Some of the measured barriers count from H₂ dissolved in the oxide, which could move that first error by 0.1 eV (6%) either way. Those are all in Si, SiGe, SiC or SiO₂, and no other material's, passivant's or step's energy was checked. In 162 cases drawn at random, a wider search from another seed found a top over 0.1 eV lower in r²SCAN for 11, by up to 1.05 eV (65% of its barrier). In 124 cases, VASP's r²SCAN barrier on the same structures differed by 0.01 eV on average (0.9%).", "conventions": "The reaction energy is the end's less the start's. Each is this route's own local minimum, with the reactants or the products side by side, and their lowest form can lie well under it. Atoms keep their numbers in the clean stack, but for added ones and the site's own H, which follow those, and z runs across the layers. Each near atom is given in one periodic image, so a bond may cross the cell's edge. An IAO charge is an atom's charge in our DFT code's intrinsic atomic orbitals. This thin cell's gap is wider than the bulk's, so it can hold a carrier on atoms that it would leave in a thick layer.", "bonds_in_HSE06": {"broken": ["O110–Al197", "Al158–O239", "Al197–H256", "Al214–H256"], "formed": ["O110–H256", "Al153–O239"]}, "barrier_eV": {"HSE06": 3.26, "HISS": 3.52, "r²SCAN": 3.32}, "reverse_barrier_eV": {"HSE06": 0.82, "HISS": 0.85, "r²SCAN": 0.75}, "reaction_energy_eV": {"HSE06": 2.44, "HISS": 2.67, "r²SCAN": 2.57}, "agreement_of_the_functionals": {"spread_of_the_barrier": "0.26 eV, or 8% of HSE06's barrier", "all_give_the_reaction_energy_one_sign": true}, "paths": {"HSE06": {"distance_along_it_angstrom": [0.0, 0.96, 1.88, 2.82, 4.01, 5.13, 6.3], "uncorrected_energy_eV": [0.0, 0.12, 0.21, 0.56, 3.25, 2.68, 2.44], "lengths_angstrom": {"O110–Al197": [2.04, 1.99, 1.94, 1.97, 2.31, 2.7, 2.94], "O110–H256": [2.89, 2.72, 2.72, 2.39, 1.2, 0.97, 1.0], "Al153–O239": [3.05, 2.78, 2.04, 1.9, 1.84, 1.83, 1.84], "Al158–O239": [1.8, 1.84, 2.17, 2.73, 2.76, 2.62, 2.48], "Al197–H256": [1.72, 1.75, 1.81, 1.86, 1.96, 2.7, 3.42], "Al214–H256": [1.9, 2.54, 2.66, 3.11, 3.95, 4.82, 5.7]}}, "r²SCAN": {"distance_along_it_angstrom": [0.0, 1.04, 1.95, 2.89, 3.96, 5.12, 6.24], "uncorrected_energy_eV": [0.0, 0.13, 0.22, 0.8, 3.31, 2.78, 2.57], "lengths_angstrom": {"O110–Al197": [2.05, 2.01, 1.95, 2.06, 2.37, 2.74, 2.95], "O110–H256": [2.91, 2.72, 2.72, 2.28, 1.2, 0.98, 1.01], "Al153–O239": [3.05, 2.75, 2.01, 1.91, 1.84, 1.84, 1.85], "Al158–O239": [1.8, 1.85, 2.21, 2.68, 2.72, 2.55, 2.46], "Al197–H256": [1.72, 1.77, 1.82, 1.84, 1.98, 2.76, 3.44], "Al214–H256": [1.89, 2.6, 2.66, 3.26, 3.98, 4.87, 5.71]}}}, "hydrogen's_vibrations_in_r²SCAN": {"moving_atoms_with_all_others_held": ["H256"], "harmonic_modes_per_cm": {"start": [874, 1117, 1514], "top": ["1039i", 1099, 1327], "end": [804, 1232, 2773]}, "zero_point_energy_to_add_eV": {"barrier": {"H": -0.067, "D": -0.047}, "reverse_barrier": {"H": -0.148, "D": -0.105}, "reaction_energy": {"H": 0.081, "D": 0.057}}}, "rates": {"about": "Estimates as (kT/h) exp(−barrier/kT), with any zero-point term above, and with no entropy or tunnelling. They are for atoms that already lie as at that end, so the supply of a reactant isn't in them. A barrier under 0.15 eV has none, nor has a path with no top between its ends, or an end that is held or that lies over a dip. The isotope ratio is from the harmonic partition functions of the modes above. An error of 0.1 eV is a factor of 18 at 125 °C, and of 6 at 400 °C.", "forward at 125 °C": {"log10_per_second": {"HSE06": -27.5, "HISS": -30.8, "r²SCAN": -28.3}, "spread_in_decades": 3.3, "rate_over_that_with_D_for_every_moving_H": 1.9}, "forward at 400 °C": {"log10_per_second": {"HSE06": -10.8, "HISS": -12.7, "r²SCAN": -11.2}, "spread_in_decades": 1.9, "rate_over_that_with_D_for_every_moving_H": 1.6}, "reverse at 125 °C": {"log10_per_second": {"HSE06": 4.4, "HISS": 4.0, "r²SCAN": 5.3}, "spread_in_decades": 1.3, "rate_over_that_with_D_for_every_moving_H": 3.7}, "reverse at 400 °C": {"log10_per_second": {"HSE06": 8.1, "HISS": 7.9, "r²SCAN": 8.6}, "spread_in_decades": 0.7, "rate_over_that_with_D_for_every_moving_H": 2.3}}, "electrons_in_HSE06": {"gap of Si, eV": 1.13, "start": {"iao_charges": {"H256": -0.26, "Al158": 1.37, "Al197": 1.2, "Al214": 1.28, "O110": -0.87}}, "top": {"iao_charges": {"H256": 0.24, "Al158": 0.94, "Al197": 1.11, "Al214": 1.34, "O110": -0.77}, "localised orbitals over the valence edge of Si": [{"eV": -1.19, "spin": "both", "filling": 1.0, "largest_shares": {"H256": 0.12, "Al158": 0.1, "Al197": 0.06, "O239": 0.05}}]}, "end": {"iao_charges": {"H256": 0.41, "Al158": 0.95, "Al197": 0.97, "Al214": 1.31, "O110": -0.76}, "localised orbitals over the valence edge of Si": [{"eV": -0.61, "spin": "both", "filling": 1.0, "largest_shares": {"Al197": 0.26, "Al158": 0.25, "O239": 0.1, "O139": 0.05}}]}}, "ends_in_HSE06": {"start": [{"atom": "H256", "bonds_angstrom": {"Al197": 1.718, "Al214": 1.902}, "bond_angles_degrees": [100.5]}, {"atom": "Al158", "bonds_angstrom": {"O177": 1.771, "O144": 1.777, "O239": 1.796, "O156": 1.826}, "bond_angles_degrees": [87.7, 100.7, 102.9, 106.1, 112.6, 140.2]}, {"atom": "Al197", "bonds_angstrom": {"H256": 1.718, "O239": 1.811, "O248": 1.833, "O238": 1.89, "O110": 2.036}}, {"atom": "Al214", "bonds_angstrom": {"O216": 1.731, "O139": 1.805, "O155": 1.885, "O248": 1.886, "H256": 1.902}}, {"atom": "O110", "bonds_angstrom": {"Si99": 1.667, "Al153": 1.786, "Al197": 2.036}, "bond_angles_degrees": [90.8, 105.5, 131.8]}], "end": [{"atom": "H256", "bonds_angstrom": {"O110": 1.003}}, {"atom": "Al158", "bonds_angstrom": {"O177": 1.822, "O144": 1.834, "O156": 1.905}, "bond_angles_degrees": [93.7, 96.6, 101.7]}, {"atom": "Al197", "bonds_angstrom": {"O248": 1.801, "O239": 1.823, "O238": 1.94}, "bond_angles_degrees": [79.6, 97.4, 164.4]}, {"atom": "Al214", "bonds_angstrom": {"O216": 1.721, "O139": 1.783, "O155": 1.817, "O248": 1.841}, "bond_angles_degrees": [88.1, 99.1, 101.3, 106.2, 120.1, 142.9]}, {"atom": "O110", "bonds_angstrom": {"H256": 1.003, "Si99": 1.74, "Al153": 1.914}, "bond_angles_degrees": [106.2, 120.2, 133.5]}]}, "near_atoms_in_HSE06_angstrom": {"start": {"H256": [0.57, 1.78, 0.39], "O110": [0.78, -0.88, -0.73], "Al197": [1.56, 0.39, 0.66], "O239": [0.26, -0.19, 1.78], "Al158": [-1.38, 0.51, 1.97], "Si99": [0.97, -0.11, -2.2], "Al153": [1.64, -2.26, 0.01], "O144": [-2.6, -0.34, 1.0], "O105": [2.11, 1.0, -1.67], "O238": [2.69, -1.11, 0.82], "O248": [2.76, 1.67, 1.18], "O113": [-2.01, -2.56, -0.46], "O115": [-1.83, 2.86, -0.54], "O177": [-1.47, -0.31, 3.53], "Al161": [-2.65, -2.15, 1.2], "O156": [-2.19, 2.13, 2.19], "O205": [0.87, -3.68, 0.72], "Al214": [1.51, 3.07, 1.41], "O139": [-0.15, 3.64, 1.85], "Al249": [-1.7, 3.69, 1.01], "O109": [2.75, -3.46, -0.79], "O237": [1.13, -0.2, 4.29], "Si89": [1.92, -1.7, -3.61], "Si102": [-2.39, -3.19, -1.88], "Al219": [4.17, -1.33, 1.77], "O216": [2.13, 4.28, 0.33], "O155": [1.89, 3.43, 3.22]}, "top, those over 0.1 Å from the start": {"H256": [0.0, 0.0, 0.0], "O110": [0.59, -0.78, -0.71], "Al197": [1.61, 0.27, 1.08], "O239": [0.77, -1.19, 1.71], "Al158": [-1.3, 0.64, 1.69], "Si99": [0.9, -0.03, -2.21], "Al153": [1.49, -2.15, 0.32], "O105": [2.0, 1.1, -1.73], "O238": [2.89, -1.03, 0.66], "O248": [2.56, 1.77, 1.18], "O177": [-1.33, -0.23, 3.28], "Al161": [-2.75, -2.16, 1.24], "O156": [-2.28, 2.18, 2.14], "Al214": [1.58, 3.28, 1.53], "O109": [2.66, -3.34, -0.69], "O237": [1.19, -0.26, 4.16], "Al219": [4.29, -1.42, 1.68]}, "end, those over 0.1 Å from the start": {"H256": [-0.51, -1.52, -0.83], "O110": [0.45, -1.28, -1.0], "Al197": [1.49, 0.4, 1.17], "O239": [0.52, -1.09, 1.52], "Al158": [-1.18, 0.69, 1.79], "Si99": [0.85, -0.17, -2.28], "Al153": [1.48, -2.15, 0.36], "O144": [-2.5, -0.29, 0.97], "O105": [1.91, 0.93, -1.63], "O238": [2.79, -0.97, 0.72], "O248": [2.65, 1.78, 1.26], "O113": [-1.94, -2.46, -0.5], "O177": [-1.3, -0.25, 3.35], "O156": [-2.25, 2.22, 2.17], "O205": [0.84, -3.76, 0.81], "Al214": [1.55, 3.24, 1.54], "O109": [2.67, -3.35, -0.67], "O237": [1.22, -0.18, 4.07], "Al219": [4.26, -1.34, 1.67], "O155": [1.9, 3.53, 3.3]}}, "other_routes_in_r²SCAN": ["Its end relaxed to the start's bonds, or most of the way.", "Its top lies 0.00 eV over the given one's."], "run_times": ["r²SCAN relaxation in our DFT code (255 atoms): 63 s on 16 vCPUs (AMD EPYC).", "r²SCAN single point with a search for lower states in our DFT code, 4 runs (255 atoms): 123 to 287 s each on 16 vCPUs (AMD EPYC).", "sketches of the reaction's routes from a model of springs: 5 s on 2 vCPUs (AMD EPYC).", "searches for saddles and their ends with a learned potential, and not DFT (255 atoms): 59 s on one shared H100.", "r²SCAN single point in our DFT code, 4 runs (255 atoms): 56 to 81 s each on 16 vCPUs (AMD EPYC 9755, Intel Xeon 6975P-C).", "r²SCAN relaxation of a reaction's end in our DFT code, 8 runs (255 atoms): 105 to 586 s each on 16 vCPUs (AMD EPYC, Intel Xeon, Intel Xeon 6975P-C, Intel Xeon Platinum 8259CL).", "r²SCAN elastic band in our DFT code, 2 runs (255 atoms): 1,946 to 3,317 s each on 16 vCPUs (Intel Xeon).", "HSE06 relaxation in our DFT code (255 atoms): 289 s on 16 vCPUs (AMD EPYC).", "HSE06 single point with a search for lower states in our DFT code (255 atoms): 433 s on 32 vCPUs (AMD EPYC).", "HSE06 relaxation of a reaction's end in our DFT code, 2 runs (255 atoms): 14 to 15 s each on one H100.", "HSE06 elastic band in our DFT code (255 atoms): 2,914 s on 32 vCPUs (AMD EPYC).", "HSE06 single point with a search for lower states in our DFT code, 3 runs (255 atoms): 32 to 33 s each on one H100.", "HISS single point with a search for lower states in our DFT code, 3 runs (255 atoms): 49 to 51 s each on one H100.", "HISS single point with a search for lower states in our DFT code (255 atoms): 512 s on 32 vCPUs (AMD EPYC).", "r²SCAN displacements of hydrogen in our DFT code, 3 runs (255 atoms): 141 to 268 s each on 16 vCPUs (AMD EPYC, Intel Xeon)."]}